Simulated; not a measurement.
{"series": "C2H2*, on the clean faces of conductors", "what_changes": "the face", "about": "These values are gathered from the members' own records, and the series may have further members that aren't given here. A pair of members is compared in the methods that have both. The methods disagree on it if two put it in opposite orders, each by more than any stated margin, and it's otherwise too close to tell if one is within that margin. Signs are counted likewise. A percentage is null where the mean size is within the margin. Agreement between methods doesn't show that they're right.", "quantities": [{"quantity": "the energy of C2H2(g) → C2H2*, in eV", "methods_and_checks": ["Plane-wave PAW DFT. rev-vdW-DF2 made the structures and vibrations, from starts that learned potentials proposed, and r²SCAN+rVV10, optB88-vdW and RPBE are single points on those structures. optB88-vdW is close kin to rev-vdW-DF2, so their agreement shows little, and RPBE has no dispersion, so it binds large fragments too weakly. A star marks what is adsorbed. Each fragment is alone in its cell on a clean face, where a film that grows is crowded and rough. Energies are electronic, with no zero-point energy unless they say so. Against 9 binding energies of H, O and small molecules on Ru, Rh and Ir, derived from measurements, the mean absolute error was 0.33 eV (29% of the mean size) in rev-vdW-DF2, 0.49 (43%) in r²SCAN+rVV10, 0.33 (29%) in optB88-vdW and 0.29 (25%) in RPBE. In rev-vdW-DF2, all of them were too strong. RPBE's error is mostly that of NH₃ and two alkanes, which it binds too weakly or not at all. In rev-vdW-DF2, 7 differences between them of over 0.2 eV (0.61 on average) were 25% off, and 100% had the right sign. So rev-vdW-DF2 missed our pass mark (0.2 eV and 25%, with differences under 50% off and 85% right in sign). Trends between faces are barely tested. No measured case had a halogen, a precursor or a large ligand, or was on Mo or a compound."], "members": [{"member": "Al₃Sc(111)", "rev-vdW-DF2": -2.35, "r²SCAN+rVV10": -2.52, "optB88-vdW": -2.35, "RPBE": -1.71}, {"member": "Al₃Ta(110)", "rev-vdW-DF2": -1.78, "r²SCAN+rVV10": -1.87, "optB88-vdW": -1.75, "RPBE": -1.16}, {"member": "Al₃Ti(110)", "rev-vdW-DF2": -2.27, "r²SCAN+rVV10": -2.4, "optB88-vdW": -2.22, "RPBE": -1.49}, {"member": "C49-TiSi₂(021)", "rev-vdW-DF2": -2.42, "r²SCAN+rVV10": -2.62, "optB88-vdW": -2.34, "RPBE": -1.76}, {"member": "C54-TiSi₂(111)", "rev-vdW-DF2": -2.47, "r²SCAN+rVV10": -2.61, "optB88-vdW": -2.43, "RPBE": -1.85}, {"member": "C54-TiSi₂(131)", "rev-vdW-DF2": -2.89, "r²SCAN+rVV10": -3.11, "optB88-vdW": -2.84, "RPBE": -2.25}, {"member": "Co(0001)", "rev-vdW-DF2": -2.94, "r²SCAN+rVV10": -3.12, "optB88-vdW": -2.76, "RPBE": -2.08}, {"member": "CoAl(110)", "rev-vdW-DF2": -3.06, "r²SCAN+rVV10": -3.48, "optB88-vdW": -2.9, "RPBE": -2.31}, {"member": "CoSi(100)", "rev-vdW-DF2": -2.07, "r²SCAN+rVV10": -2.26, "optB88-vdW": -1.93, "RPBE": -1.34}, {"member": "CoSi₂(110)", "rev-vdW-DF2": -2.65, "r²SCAN+rVV10": -3.03, "optB88-vdW": -2.56, "RPBE": -2.01}, {"member": "CoSi₂(111)", "rev-vdW-DF2": -2.49, "r²SCAN+rVV10": -2.83, "optB88-vdW": -2.39, "RPBE": -1.85}, {"member": "CsCl-type RuSi(110)", "rev-vdW-DF2": -1.87, "r²SCAN+rVV10": -2.08, "optB88-vdW": -1.77, "RPBE": -1.11}, {"member": "Cu(111)", "rev-vdW-DF2": -1.47, "r²SCAN+rVV10": -1.9, "optB88-vdW": -1.34, "RPBE": -0.75}, {"member": "D0₂₃-ZrAl₃(110)", "rev-vdW-DF2": -2.53, "r²SCAN+rVV10": -2.78, "optB88-vdW": -2.47, "RPBE": -1.86}, {"member": "HfN(100)", "rev-vdW-DF2": -1.79, "r²SCAN+rVV10": -2.25, "optB88-vdW": -1.96, "RPBE": -1.44}, {"member": "HfSi(210)", "rev-vdW-DF2": -2.41, "r²SCAN+rVV10": -2.57, "optB88-vdW": -2.29, "RPBE": -1.61}, {"member": "Ir(100)", "rev-vdW-DF2": -3.71, "r²SCAN+rVV10": -4.03, "optB88-vdW": -3.55, "RPBE": -2.96}, {"member": "Ir(111)", "rev-vdW-DF2": -3.06, "r²SCAN+rVV10": -3.38, "optB88-vdW": -2.89, "RPBE": -2.31}, {"member": "Ir(211)", "rev-vdW-DF2": -3.42, "r²SCAN+rVV10": -3.82, "optB88-vdW": -3.21, "RPBE": -2.56}, {"member": "IrAl(110)", "rev-vdW-DF2": -2.75, "r²SCAN+rVV10": -3.1, "optB88-vdW": -2.6, "RPBE": -2.08}, {"member": "IrSi(011)", "rev-vdW-DF2": -2.25, "r²SCAN+rVV10": -2.6, "optB88-vdW": -2.11, "RPBE": -1.58}, {"member": "MnP-type RhSi(011)", "rev-vdW-DF2": -2.19, "r²SCAN+rVV10": -2.4, "optB88-vdW": -2.14, "RPBE": -1.62}, {"member": "Mo(110)", "rev-vdW-DF2": -4.13, "r²SCAN+rVV10": -4.46, "optB88-vdW": -3.98, "RPBE": -3.41}, {"member": "Mo(111)", "rev-vdW-DF2": -3.49, "r²SCAN+rVV10": -3.78, "optB88-vdW": -3.23, "RPBE": -2.59}, {"member": "Mo(321)", "rev-vdW-DF2": -3.84, "r²SCAN+rVV10": -4.17, "optB88-vdW": -3.67, "RPBE": -3.15}, {"member": "Mo₃Si(110)", "rev-vdW-DF2": -2.3, "r²SCAN+rVV10": -2.41, "optB88-vdW": -2.2, "RPBE": -1.65}, {"member": "Mo₅Si₃(110)", "rev-vdW-DF2": -2.72, "r²SCAN+rVV10": -2.94, "optB88-vdW": -2.65, "RPBE": -2.07}, {"member": "NbSi₂(10-12)", "rev-vdW-DF2": -2.67, "r²SCAN+rVV10": -2.96, "optB88-vdW": -2.61, "RPBE": -2.07}, {"member": "Ni(111)", "rev-vdW-DF2": -2.83, "r²SCAN+rVV10": -2.99, "optB88-vdW": -2.65, "RPBE": -1.99}, {"member": "NiAl(100)", "rev-vdW-DF2": -3.11, "r²SCAN+rVV10": -3.21, "optB88-vdW": -3.15, "RPBE": -2.53}, {"member": "NiAl(110)", "rev-vdW-DF2": -2.15, "r²SCAN+rVV10": -2.46, "optB88-vdW": -2.06, "RPBE": -1.46}, {"member": "NiSi(010)", "rev-vdW-DF2": -2.76, "r²SCAN+rVV10": -3.11, "optB88-vdW": -2.69, "RPBE": -2.14}, {"member": "NiSi(111)", "rev-vdW-DF2": -2.81, "r²SCAN+rVV10": -3.17, "optB88-vdW": -2.72, "RPBE": -2.24}, {"member": "NiSi₂(111)", "rev-vdW-DF2": -1.91, "r²SCAN+rVV10": -2.12, "optB88-vdW": -1.86, "RPBE": -1.28}, {"member": "Ni₂Al₃(10-11)", "rev-vdW-DF2": -2.91, "r²SCAN+rVV10": -3.1, "optB88-vdW": -2.95, "RPBE": -2.28}, {"member": "Pt(111)", "rev-vdW-DF2": -2.7, "r²SCAN+rVV10": -3.07, "optB88-vdW": -2.54, "RPBE": -1.91}, {"member": "PtSi(011)", "rev-vdW-DF2": -2.28, "r²SCAN+rVV10": -2.59, "optB88-vdW": -2.25, "RPBE": -1.87}, {"member": "Rh(100)", "rev-vdW-DF2": -3.34, "r²SCAN+rVV10": -3.66, "optB88-vdW": -3.2, "RPBE": -2.56}, {"member": "Rh(111)", "rev-vdW-DF2": -2.86, "r²SCAN+rVV10": -3.15, "optB88-vdW": -2.71, "RPBE": -2.1}, {"member": "Rh(211)", "rev-vdW-DF2": -3.15, "r²SCAN+rVV10": -3.5, "optB88-vdW": -2.98, "RPBE": -2.25}, {"member": "RhAl(110)", "rev-vdW-DF2": -2.38, "r²SCAN+rVV10": -2.67, "optB88-vdW": -2.25, "RPBE": -1.7}, {"member": "Ru(0001)", "rev-vdW-DF2": -3.22, "r²SCAN+rVV10": -3.5, "optB88-vdW": -3.0, "RPBE": -2.42}, {"member": "Ru(10-11)", "rev-vdW-DF2": -3.41, "r²SCAN+rVV10": -3.71, "optB88-vdW": -3.18, "RPBE": -2.61}, {"member": "Ru(10-15)", "rev-vdW-DF2": -3.33, "r²SCAN+rVV10": -3.65, "optB88-vdW": -3.09, "RPBE": -2.45}, {"member": "ScSi(010)", "rev-vdW-DF2": -2.1, "r²SCAN+rVV10": -2.21, "optB88-vdW": -2.05, "RPBE": -1.4}, {"member": "TaSi₂(10-12)", "rev-vdW-DF2": -2.63, "r²SCAN+rVV10": -2.85, "optB88-vdW": -2.57, "RPBE": -1.98}, {"member": "TiN(100)", "rev-vdW-DF2": -0.7, "r²SCAN+rVV10": -0.87, "optB88-vdW": -0.67, "RPBE": 0.01}, {"member": "TiSi(210)", "rev-vdW-DF2": -2.58, "r²SCAN+rVV10": -2.73, "optB88-vdW": -2.46, "RPBE": -1.79}, {"member": "Ti₅Si₃(0001)", "note": "It has no spin in r²SCAN+rVV10, which would make the slab a stronger magnet. Its energy includes rev-vdW-DF2's change with spin less the clean slab's, of -0.01 eV. It had the program's warning on its electronic state: unconfirmed state.", "rev-vdW-DF2": -4.37, "r²SCAN+rVV10": -4.62, "optB88-vdW": -4.22, "RPBE": -3.49}, {"member": "W(110)", "rev-vdW-DF2": -4.53, "r²SCAN+rVV10": -5.02, "optB88-vdW": -4.32, "RPBE": -3.84}, {"member": "ZrSi₂(021)", "rev-vdW-DF2": -2.54, "r²SCAN+rVV10": -2.76, "optB88-vdW": -2.46, "RPBE": -1.9}, {"member": "hexagonal MoSi₂(10-11)", "rev-vdW-DF2": -2.75, "r²SCAN+rVV10": -2.99, "optB88-vdW": -2.68, "RPBE": -2.07}, {"member": "tetragonal MoSi₂(110)", "rev-vdW-DF2": -3.12, "r²SCAN+rVV10": -3.34, "optB88-vdW": -3.03, "RPBE": -2.4}, {"member": "tetragonal MoSi₂(112)", "rev-vdW-DF2": -2.32, "r²SCAN+rVV10": -2.58, "optB88-vdW": -2.24, "RPBE": -1.64}, {"member": "tetragonal WSi₂(112)", "rev-vdW-DF2": -2.27, "r²SCAN+rVV10": -2.56, "optB88-vdW": -2.17, "RPBE": -1.59}, {"member": "β-Mo₂N(001)", "rev-vdW-DF2": -2.76, "r²SCAN+rVV10": -2.93, "optB88-vdW": -2.66, "RPBE": -1.91}, {"member": "γ-TiAl(110)", "rev-vdW-DF2": -2.66, "r²SCAN+rVV10": -2.85, "optB88-vdW": -2.6, "RPBE": -1.88}, {"member": "δ-Ni₂Si(100)", "rev-vdW-DF2": -2.09, "r²SCAN+rVV10": -2.37, "optB88-vdW": -1.97, "RPBE": -1.43}, {"member": "ε-TaN(10-11)", "rev-vdW-DF2": -3.64, "r²SCAN+rVV10": -3.97, "optB88-vdW": -3.6, "RPBE": -2.92}, {"member": "η₂-CuAl(001)", "rev-vdW-DF2": -2.06, "r²SCAN+rVV10": -2.07, "optB88-vdW": -2.17, "RPBE": -1.59}, {"member": "θ-CuAl₂(001)", "rev-vdW-DF2": -2.22, "r²SCAN+rVV10": -2.47, "optB88-vdW": -2.25, "RPBE": -1.73}, {"member": "θ-CuAl₂(101)", "rev-vdW-DF2": -2.01, "r²SCAN+rVV10": -2.24, "optB88-vdW": -2.02, "RPBE": -1.45}], "agreement": {"margin": 0.05, "all methods but RPBE": {"on_each_member's_sign": {"agree": 62, "disagree": 0}, "on_each_pair's_order": {"agree": 1676, "disagree": 48, "too_close_to_tell": 167}}, "all methods": {"on_each_member's_sign": {"agree": 61, "disagree": 0, "too_close_to_tell": 1}, "on_each_pair's_order": {"agree": 1637, "disagree": 71, "too_close_to_tell": 183}}, "r²SCAN+rVV10 against rev-vdW-DF2": {"on_each_member's_sign": {"agree": 62, "disagree": 0}, "on_each_pair's_order": {"agree": 1728, "disagree": 18, "too_close_to_tell": 145}, "mean_difference": -0.259, "mean_absolute_difference_as_percent_of_the_mean_size": 9.7, "mean_absolute_difference_in_changes_between_members_as_percent_of_their_mean_size": 14.8}, "optB88-vdW against rev-vdW-DF2": {"on_each_member's_sign": {"agree": 62, "disagree": 0}, "on_each_pair's_order": {"agree": 1734, "disagree": 9, "too_close_to_tell": 148}, "mean_difference": 0.0956, "mean_absolute_difference_as_percent_of_the_mean_size": 4.0, "mean_absolute_difference_in_changes_between_members_as_percent_of_their_mean_size": 11.9}, "RPBE against rev-vdW-DF2": {"on_each_member's_sign": {"agree": 61, "disagree": 0, "too_close_to_tell": 1}, "on_each_pair's_order": {"agree": 1691, "disagree": 33, "too_close_to_tell": 167}, "mean_difference": 0.695, "mean_absolute_difference_as_percent_of_the_mean_size": 25.9, "mean_absolute_difference_in_changes_between_members_as_percent_of_their_mean_size": 16.6}}}]}